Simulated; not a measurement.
{"formula": "SnGe2As3", "space_group": "C2/m", "property": "lattice thermal conductivity", "of": {"temperature_K": 300}, "method": {"name": "the phonons' Boltzmann equation with three-phonon, four-phonon and isotope scattering, and wave-like tunnelling between branches, on forces from r²SCAN+rVV10", "program": "The DFT code, phono3py 4.13 and FourPhonon 1.3, with our own scripts for the force constants", "known_error": "In our test of r²SCAN+rVV10 near 300 K on 14 crystals of layers or chains, and none of molecules, it was typically a factor of 1.4 from the measured value, and mostly too high."}, "notes": ["Sn and Ge are ordered here on sites with like surroundings, over which a real sample may mix them at random. The conductivity is the ordered model's. Scattering by disorder is left out, so the disordered alloy's may be several times lower, above all where it mixes unlike masses.", "The conductivity is a mean over directions, for the perfect lattice as it is at 0 K, whether or not that survives to this temperature.", "Across weak bonds the value is the least sure: in three layered crystals, other random supercells moved it by 11 to 24%, and the ratio of the best direction to the worst by up to 37%.", "The strongest bonds set the cubic forces' share, which says little of a loosely held atom.", "The carriers' medians are weighted by the heat that each mode carries, and that of the free path needn't be the product of the other two. These medians follow whichever modes still carry the heat, so more scattering can raise them.", "The carriers' speed along a direction is only its part that way, and the figures that name no direction are of the mean.", "Branches are counted from the lowest at each wavevector.", "The phonons' mesh has 714 wavevectors, and a listed mode's share of the heat is that of all its equivalent wavevectors together. The modes nearest Γ also stand for the longer waves that the mesh misses, so their shares, and those of the lowest frequencies, depend on the mesh.", "The grains' walls are taken to scatter every phonon. The values by axis within one grain include tunnelling.", "An element's sites are numbered in the order in which the structure lists them.", "Wavevectors q are in the reciprocal axes of the conventional cell.", "The values leave out spin–orbit coupling."], "caution": "Some of these results are doubtful; see the notes after them.", "values": {"conductivity_W_per_m_K": 11, "conductivity_by_axis_W_per_m_K": {"a": 4.1, "b": 21, "c": 5.6}, "principal_conductivities_W_per_m_K": [2.2, 9.1, 21], "isotopically_pure_conductivity_W_per_m_K": 11, "conductivity_in_100_nm_grains_W_per_m_K": 5.2, "conductivity_by_axis_within_one_100_nm_grain_W_per_m_K": {"a": 1.8, "b": 11, "c": 2.4}, "frequency_below_which_heat_is_carried_in_100_nm_grains_cm-1": {"50%": 59, "90%": 105}, "percent_of_heat_by_the_lowest_three_branches_in_100_nm_grains": 42, "lattice_thermal_diffusivity_mm2_per_s": 6.9, "isochoric_heat_capacity_MJ_per_m3_K": 1.55, "heat_carriers": {"median_free_path_nm": 86, "median_speed_km_per_s": 1.9, "median_lifetime_ps": 44, "percent_of_heat_capacity_that_carries_half_the_heat": 1.9}, "heat_carriers_along_the_best_direction": {"median_speed_km_per_s": 1.7, "median_lifetime_ps": 36, "percent_of_heat_capacity_that_carries_half_the_heat": 2.1}, "heat_carriers_along_the_worst_direction": {"median_speed_km_per_s": 0.92, "median_lifetime_ps": 66, "percent_of_heat_capacity_that_carries_half_the_heat": 0.33}, "frequency_below_which_heat_is_carried_cm-1": {"50%": 44, "90%": 95}, "percent_of_heat_by_frequency_cm-1": {"0 to 20": 12, "20 to 40": 33, "40 to 60": 22, "60 to 80": 15, "80 to 100": 10, "100 to 120": 5, "over 120": 2}, "percent_of_heat_by_branch": {"1": 14, "2": 23, "3": 22, "4": 9, "5": 5, "6": 4, "7 to 36": 23}, "modes_that_carry_the_most_heat": [{"branch": 3, "at": "q = (0, 1/17, 1/7)", "equivalent_wavevectors": 4, "frequency_cm-1": 28, "speed_km_per_s": 4.2, "lifetime_ps": 160, "percent_of_heat": 3.0}, {"branch": 3, "at": "q = (0, 1/17, 0)", "equivalent_wavevectors": 2, "frequency_cm-1": 24, "speed_km_per_s": 4.5, "lifetime_ps": 230, "percent_of_heat": 3.0}, {"branch": 3, "at": "q = (0, 0, 1/7)", "equivalent_wavevectors": 2, "frequency_cm-1": 21, "speed_km_per_s": 4.1, "lifetime_ps": 240, "percent_of_heat": 2.4}, {"branch": 2, "at": "q = (0, 0, 1/7)", "equivalent_wavevectors": 2, "frequency_cm-1": 9, "speed_km_per_s": 2.3, "lifetime_ps": 590, "percent_of_heat": 1.9}, {"branch": 2, "at": "q = (0, 1/17, 1/7)", "equivalent_wavevectors": 4, "frequency_cm-1": 20, "speed_km_per_s": 2.7, "lifetime_ps": 180, "percent_of_heat": 1.5}, {"branch": 3, "at": "q = (1/3, 1/17, −1/7)", "equivalent_wavevectors": 4, "frequency_cm-1": 30, "speed_km_per_s": 3.9, "lifetime_ps": 75, "percent_of_heat": 1.4}, {"branch": 2, "at": "q = (1/3, 1/17, 0)", "equivalent_wavevectors": 4, "frequency_cm-1": 18, "speed_km_per_s": 2.4, "lifetime_ps": 180, "percent_of_heat": 1.4}, {"branch": 3, "at": "q = (1/3, 0, 0)", "equivalent_wavevectors": 2, "frequency_cm-1": 22, "speed_km_per_s": 3.3, "lifetime_ps": 120, "percent_of_heat": 1.2}], "heat_capacity_weighted_anharmonic_linewidth_percent_of_frequency": 0.49, "cubic_forces_at_classical_thermal_displacements_percent_of_harmonic": 15, "four_phonon_percent_of_heat_carrying_phonons_scattering": 7, "tunnelling_percent_of_conductivity": 0}, "structure": {"cell": {"a": 16.447, "b": 3.865, "c": 9.736, "beta": 103.03}, "sites": [["Sn", "4i", 0.2476, 0, 0.2867], ["Ge", "4i", 0.1251, 0, 0.4213], ["Ge", "4i", 0.4326, 0, 0.9137], ["As", "4i", 0.15, 0, 0.0319], ["As", "4i", 0.1432, 0, 0.6786], ["As", "4i", 0.4645, 0, 0.6754]], "relaxed_in": "r²SCAN+rVV10", "starting_structure": "a calculated one, made by putting other elements into a structure from the Materials Project or the Crystallography Open Database and relaxing it with the learned potential PET-OMat"}, "ground_state": {"method": "r²SCAN+rVV10", "program": "dft", "energy_above_hull_meV_per_atom": 30, "magnetic_order": "none"}, "notes_on_the_results": {"notes": ["The force constants were fitted to the forces in 118 randomly displaced supercells, without the long-range forces of Born charges, which couldn't be calculated.", "The direction of the lowest principal value lies 32° from a.", "The conductivity would be 9% higher without four-phonon scattering, and 8% lower in the relaxation-time approximation.", "Our own correction for the longest sound waves, which phono3py's mesh samples poorly, gives 9% of the conductivity.", "By the fitted force constants, the lowest optical mode at Γ is 48 cm⁻¹, with 37% of its kinetic energy on Sn, 37% on As (16% on As3 and 12% on As2) and 26% on Ge (22% on Ge1); and the lowest mode of the waves that double the cell, at q = (0, 0, 1/2), is 15 cm⁻¹, with 56% of its kinetic energy on As (30% on As1 and 16% on As3), 32% on Ge (28% on Ge2) and 12% on Sn. Under 40 cm⁻¹ the fit can be off by tens of cm⁻¹, and can hide a weak instability. A mode can be low because its atoms are heavy, so these shares needn't show which atom is held most loosely.", "A separate calculation of its harmonic spectrum, by frozen waves, found no imaginary mode at its own wavevectors.", "The remaining notes are on the crystal's structure and ground state.", "In r²SCAN+rVV10, a gap as narrow as this crystal's is often half the real one, or less."]}, "run_times": {"this_property": ["Drawing of randomly displaced supercells: 2 s on 4 vCPUs (AMD EPYC).", "r²SCAN+rVV10 single point, 50 runs: from 37 s (36 atoms, 21 k-points) to 5.2 min (60 atoms, 18 k-points) on 4 vCPUs, summing to 90 min.", "r²SCAN+rVV10 single point, 56 runs: from 15 s (36 atoms, 3×3×3 k-mesh) to 3.6 min (60 atoms, 28 k-points) on 16 vCPUs, summing to 44 min.", "r²SCAN+rVV10 single point, 16 runs: from 3 s (36 atoms, 3×3×3 k-mesh) to 4 s (60 atoms, 28 k-points) on one H100 GPU, summing to 58 s.", "phono3py and FourPhonon, phonon Boltzmann transport with three-phonon scattering and randomly sampled four-phonon processes, after a fit of force constants to given forces (12 atoms, 714 three-phonon q-points): 5.3 min on 16 vCPUs (AMD EPYC).", "Together these used 19 vCPU-hours and 58 s of an H100."]}}